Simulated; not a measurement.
{"formula": "LaNi4Sn12", "space_group": "Im-3", "property": "orbital make-up of the electronic states", "method": {"name": "r²SCAN, with Löwdin's projections of the states", "program": "our DFT code", "known_error": "In our tests on 61 crystals, our DFT code and VASP agreed within 0.05 eV on a centre and 1 point on a share nine times in ten, but another choice of orbitals often changes a share by 10 to 60% of itself, and typically moves a centre by 0.1 eV, or by 0.3 for an early metal's d and 0.7 for a metal's p."}, "notes": ["Our DFT code projects the states on free atoms' orbitals, made orthogonal by Löwdin's method, and our own script averages over energy, so counts and shares are approximate.", "A shell's centre is the mean energy of the middle 80% of its filled states, over all its element's atoms, and its marks are the means around their 10% and 90% points. Its count includes its share of the bonds, so a formally empty shell has one too.", "Energies are from the Fermi level, and states are counted down to −12 eV, or −17 for La 5d, Sn 5s and Sn 5p. A shell may have gaps between its marks, so its centre is a mean and needn't be a level. Weight in a distant band can pull a mark far out, and the centre too.", "Densities of states are of both spins, and are converged to about 5%, except beside narrow peaks and in dips. Those at the Fermi level are averaged over about 0.1 eV, so beside a steep edge they take in its tail.", "The rest of the states lies in shells that aren't named, such as most elements' outer s, or in no orbital, as between the atoms. Most metals' empty p shells aren't projected on, so their neighbours' counts and shares take in part of that weight.", "The d shell of La is wide enough to take in part of the neighbours' states, so its weight in the filled states and at the Fermi level can be too high.", "The f shell of La is empty in the free atom, so its count is mixed in from other states, and its weight in the filled states and at the Fermi level depends much on the projection.", "These states are calculated without spin–orbit coupling, which would split Sn 5p.", "The remaining notes are on the crystal's structure and ground state.", "r²SCAN puts grey tin, the reference for Sn, about 0.1 eV per atom too far below white tin, the metal (against the real difference in Mehl et al., arXiv:2010.07168). So a metal's formation energy can be about 0.1 eV too high for each Sn atom, as our fit to measured intermetallics also finds, with a wide scatter. That changes its energy above the hull only where elemental Sn is a competing phase."], "values": {"filled_shells": {"La 5d": {"electrons_per_atom": 2.3, "centre_eV": -2.55, "lower_mark_eV": -7.2, "upper_mark_eV": -0.5}, "La 4f": {"electrons_per_atom": 0.2, "centre_eV": -1.29, "lower_mark_eV": -4.5, "upper_mark_eV": -0.1}, "Ni 3d": {"electrons_per_atom": 8.9, "centre_eV": -2.09, "lower_mark_eV": -3.2, "upper_mark_eV": -1.2}, "Sn 5s": {"electrons_per_atom": 1.5, "centre_eV": -7.09, "lower_mark_eV": -9.8, "upper_mark_eV": -2.9}, "Sn 5p": {"electrons_per_atom": 2.5, "centre_eV": -2.97, "lower_mark_eV": -7.7, "upper_mark_eV": -0.6}}, "states_at_the_fermi_level_per_eV_per_atom": 0.4, "mean_states_per_eV_per_atom_in_ranges_from_the_fermi_level": {"−1.5 to 0 eV": 0.68, "−0.3 to 0 eV": 0.42, "0 to 0.3 eV": 0.47, "0 to 1.5 eV": 0.4}, "shares_at_the_fermi_level_percent": {"Sn 5p": 66, "Ni 3d": 12, "Sn 5s": 9, "La 5d": 5, "La 4f": 3, "the rest": 5}, "states_at_the_fermi_level_per_eV_per_atom_of_its_element": {"La 5d": 0.35, "La 4f": 0.2, "Ni 3d": 0.21, "Sn 5s": 0.048, "Sn 5p": 0.37}}, "structure": {"cell": {"a": 9.184}, "sites": [["La", "2a", 0, 0, 0], ["Ni", "8c", 0.25, 0.25, 0.25], ["Sn", "24g", 0, 0.1682, 0.3388]], "relaxed_in": "r²SCAN", "starting_structure": "a calculated one from the Alexandria database"}, "ground_state": {"method": "r²SCAN", "program": "our DFT code", "energy_above_hull_meV_per_atom": 38, "magnetic_order": "none"}, "notes_on_the_results": {"notes": ["Within 1.5 eV of the Fermi level the density of states, per eV and atom and averaged over about 0.1 eV, is highest (1.01) at −1.35 eV. Within 1.5 eV of the Fermi level it is lowest (0.24) at +0.80 eV."]}, "run_times": {"this_property": ["Our DFT code, r²SCAN single point with density of states (17 atoms, 6×6×6 k-mesh, 10×10×10 k-mesh for the density of states): 40 s on 16 vCPUs (Intel Xeon)."]}}